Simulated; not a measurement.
{"formula": "MnSiB", "space_group": "P2_1/m", "property": "Bader charges", "method": {"name": "r²SCAN, with Bader's analysis of the density", "program": "our DFT code", "known_error": "In our tests on over 100 crystals, our DFT code's and VASP's mean charges of an element differed by 0.01 e in the median, and by about 0.3 e at most, in perchlorates, where our DFT code's match a calculation with all the electrons."}, "notes": ["A Bader charge is not an oxidation state: in a salt it's usually smaller, and in an alloy it also counts how the atoms share the space.", "Our own script averages the atoms' charges, and gives any maximum of the density on a bond between two like atoms of a non-metal or metalloid to those atoms.", "Electrons between the atoms, as in an electride, count as an atom's unless the density has a maximum there."], "caution": "The crystal's structure or ground state is in some doubt; see the notes after the results.", "structure": {"cell": {"a": 4.028, "b": 2.861, "c": 5.205, "beta": 100.77}, "sites": [["Mn", "2e", 0.1711, 0.25, 0.1847], ["Si", "2e", 0.7382, 0.25, 0.4508], ["B", "2e", 0.6345, 0.25, 0.0437]], "relaxed_in": "r²SCAN", "starting_structure": "a calculated one from the Alexandria database"}, "values": {"mean_charges_e": {"Mn": 0.27, "Si": 0.32, "B": -0.59}, "mean_basin_volumes_Å3": {"Mn": 9.8, "Si": 11.3, "B": 8.3}}, "ground_state": {"method": "r²SCAN", "program": "our DFT code", "energy_above_hull_meV_per_atom": 93, "magnetic_order": "antiferromagnetic", "kind_of_order_is_decided_in_this_method": false}, "notes_on_the_results": {"notes": ["The remaining notes are on the crystal's structure and ground state.", "The magnetic order is undecided, since the lowest states are too close to rank with confidence. DFT often gives a metal weak moments that the real one lacks, so this one's may not be real."]}, "run_times": {"this_property": ["Our DFT code, r²SCAN single point with Bader charges (6 atoms, 1,440 k-points, spin-polarised): 37 s on 16 vCPUs (AMD EPYC)."]}}